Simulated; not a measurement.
{"formula": "Ac3Ga6O14", "space_group": "P321", "property": "relaxed structure and formation energy", "method": {"name": "r²SCAN", "program": "dft", "known_error": "On oxides and halides in our tests, it missed measured formation enthalpies by 0.07 eV per atom and volumes by 1% on average."}, "notes": ["A learned potential took the relaxation's first steps, and DFT finished it. No distortion of lower symmetry was looked for, except any that an order of spins or orbitals brings, so the crystal may be unstable against one.", "The values with spin–orbit coupling rest on a further run, with no atom moved and the spins started along c. All the others leave it out.", "The hull is built from a list of measured and predicted phases of these elements, in the same method. Most of those were relaxed by a learned potential and then loosely by DFT, which in a few left the potential's cell as it was.", "The states at the Fermi level are averaged over about 0.1 eV.", "A label such as Ga1 counts that element's sites, in the structure's order.", "The formation energy is relative to α-Ga, fcc Ac and O₂ molecules.", "Our list of phases has no other structure of this formula, so none was compared.", "Actinium has no stable isotope, so this crystal is radioactive.", "Without a U, r²SCAN can turn an insulating oxide or halide with moments into a metal.", "r²SCAN can give a metal moments that are too large, or that the real one lacks, and can choose the wrong order."], "caution": "Some of these results are doubtful; see the notes after them.", "values": {"formation_energy_eV_per_atom": -2.572, "energy_above_hull_meV_per_atom": 41, "cohesive_energy_eV_per_atom": 5.5, "band_gap_eV": 0.0, "states_at_fermi_level_per_eV_per_atom": 0.44, "unenhanced_sommerfeld_coefficient_mJ_per_K2_per_mol_of_atoms": 1.05, "density_g_per_cm3": 6.96, "volume_Å3_per_atom": 13.73, "magnetic_order": "ferromagnetic", "kind_of_order_is_decided_in_this_method": true, "net_moment_μB_per_formula_unit": 1.0, "formation_energy_with_spin_orbit_eV_per_atom": -2.57, "band_gap_with_spin_orbit_eV": 0.0, "states_at_fermi_level_with_spin_orbit_per_eV_per_atom": 0.46, "dimensions_of_bonding": 3, "is_polar": false, "nearest_neighbours_Å": {"Ga–O": 1.8, "Ac–O": 2.49}, "neighbours": {"Ga1": "6 O at 2.00 Å [GaO₆ octahedron, angles 86 to 101°]", "Ga2 and Ga3": "4 O at 1.80 to 1.88 Å [GaO₄ tetrahedron, angles 101 to 132°]", "Ac": "8 O at 2.49 to 2.90 Å", "O1": "1 Ga at 1.80 Å and 3 Ac at 2.67 Å", "O2": "2 Ga at 1.83 and 2.00 Å (117° apart) and 1 Ac at 2.49 Å", "O3": "2 Ga at 1.85 and 1.88 Å (123° apart) and 2 Ac at 2.59 and 2.90 Å"}, "shortest_distances_of_other_pairs_Å": {"Ga–Ga": 3.27, "Ga–Ac": 3.5}, "lowest_mixture_of_other_formulas": [{"formula": "AcGaO3", "space_group": "Pm-3m", "share_of_atoms": 0.652, "formation_energy_eV_per_atom": -2.963, "structure_is_from": "the Materials Project"}, {"formula": "Ga2O3", "space_group": "C2/m", "share_of_atoms": 0.326, "formation_energy_eV_per_atom": -2.087, "structure_is_from": "the Materials Project"}, {"formula": "O2", "space_group": "C2/m", "share_of_atoms": 0.022, "formation_energy_eV_per_atom": -0.028, "structure_is_from": "the Materials Project"}], "energy_above_that_mixture_meV_per_atom": 41}, "structure": {"cell": {"a": 8.398, "c": 5.168}, "sites": [["Ga", "1a", 0, 0, 0], ["Ga", "2d", "1/3", "2/3", 0.4726], ["Ga", "3f", 0.7608, 0, 0.5], ["Ac", "3e", 0.4227, 0, 0], ["O", "2d", "1/3", "2/3", 0.8217], ["O", "6g", 0.0849, 0.2166, 0.7651], ["O", "6g", 0.1544, 0.6992, 0.3149]], "relaxed_in": "r²SCAN", "before_relaxation": {"source": "a guess, made by putting other elements into another crystal's structure, and relaxing or resizing it with learned potentials", "space_group": "P321", "cell": {"a": 8.319, "c": 5.165}, "sites": [["Ga", "1a", 0, 0, 0], ["Ga", "2d", "1/3", "2/3", 0.4764], ["Ga", "3f", 0.7647, 0, 0.5], ["Ac", "3e", 0.4214, 0, 0], ["O", "2d", "1/3", "2/3", 0.8262], ["O", "6g", 0.085, 0.2205, 0.7671], ["O", "6g", 0.1518, 0.6958, 0.3152]]}}, "notes_on_the_results": {"notes": ["Through its 6 O, Ga1 shares edges with 3 Ac, and corners with 6 Ga (Ga–O–Ga 117°). Through its 4 O, Ga2 shares edges with 3 Ac, and corners with 3 Ga (Ga–O–Ga 123°) and 3 Ac. Through its 4 O, Ga3 shares corners with 4 Ga (Ga–O–Ga 117 to 123°) and 6 Ac. Through its 8 O, Ac shares edges with 3 Ga and 4 Ac, and corners with 8 Ga.", "The relaxed crystal is itself among the listed phases, one built by analogy with a form of La₃Ga₅SnO₁₄.", "Its Fermi level lies about 0.1 eV below a gap of about 3.8 eV, with 1 hole between them for every 23 atoms. A functional without exact exchange, or a high symmetry, can spread out a carrier that the real crystal traps."]}, "run_times": {"relaxation_and_ground_state": ["The learned potential PET-MAD, first guess at the structure, which DFT may not use (23 atoms): 12 s on 4 vCPUs (AMD EPYC).", "r²SCAN single point, 4 runs (23 atoms): from 43 s (72 k-points, light settings) to 2.4 min (36 k-points, spin-polarised) on 4 vCPUs (Intel Xeon), summing to 5.8 min.", "r²SCAN single point, 7 runs: from 20 s (23 atoms, 288 k-points) to 3.1 min (23 atoms, 72 k-points, spin-polarised, light settings) on 16 vCPUs, summing to 8.9 min.", "r²SCAN relaxation, 2 runs (23 atoms, 175 k-points): 84 s (6 steps) and 4.5 min (spin-polarised, 8 steps) on 16 vCPUs (AMD EPYC).", "r²SCAN single point with band energies, 2 runs (23 atoms, 288 k-points, spin-polarised): 2.5 min (bands at 13 k-points) and 5.0 min (bands at 123 k-points) on 16 vCPUs (Intel Xeon).", "r²SCAN single point with density of states (23 atoms, 72 k-points, 576-point k-mesh for the density of states, spin-polarised): 95 s on 16 vCPUs (Intel Xeon).", "r²SCAN+SOC single point with density of states (23 atoms, 72 k-points, 576-point k-mesh for the density of states): 7.7 min on 16 vCPUs (AMD EPYC).", "Together these used 8.8 vCPU-hours."]}}